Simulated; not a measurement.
{"formula": "Mg2P2Se6", "space_group": "R-3", "property": "point defect", "of": {"defect": "Br on Se's site"}, "method": {"name": "DD-RSH-CAM supercell at one k-point, with the atoms held where r²SCAN+rVV10 left them after a search in PBEsol, and corrected for its size", "program": "VASP 6.6.1, with our DFT code for the band gap and the permittivities, and pydefect 0.10.1 for the correction", "known_error": "Seventeen donors' levels were 0.19 eV from measured ones on average, but the six deeper than 0.1 eV were 0.4 off and the worst 1.7."}, "notes": ["Charges from +1 to −1 were calculated, in a supercell of 50 atoms whose images lie 10.0 Å apart. There, at one mean-value k-point, away from Γ, VASP relaxed eight defect structures with PBEsol, and then, with r²SCAN+rVV10, the best at each charge that the defect held. A relaxation stops, often at its first step in the second functional, once it is predicted to gain under 4 meV more in the first or 8 meV in the second, and that gain is counted. One that runs out of steps may have up to 50 meV left. The size correction (after Kumagai and Oba) uses a static permittivity of 5.0 to 10.5 by axis.", "Only the nearest neighbours are listed, so longer bonds may be left out.", "The remaining notes are on the crystal's structure and ground state.", "The gap in r²SCAN+rVV10 is typically 20 to 30% too narrow, by our tests."], "caution": "Some of these results are doubtful; see the notes after them.", "structure": {"cell": {"a": 6.394, "c": 20.234}, "sites": [["Mg", "6c", 0, 0, 0.1678], ["P", "6c", 0, 0, 0.4451], ["Se", "18f", 0.0016, 0.3384, 0.2514]], "relaxed_in": "r²SCAN+rVV10", "starting_structure": "a measured one from the Crystallography Open Database"}, "values": {"host_band_gap_eV": 3.43, "stable_charges": [1, 0, -1], "transition_levels": [{"charges": "+1/0", "above_valence_band_eV": 1.59, "below_conduction_band_eV": 1.84}, {"charges": "0/-1", "above_valence_band_eV": 1.77, "below_conduction_band_eV": 1.67}]}, "ground_state": {"method": "r²SCAN+rVV10", "program": "our DFT code", "energy_above_hull_meV_per_atom": 0, "magnetic_order": "none"}, "notes_on_the_results": {"notes": ["VASP then ran DD-RSH-CAM on three of the defect's structures and on the perfect cell, with the atoms held. Those are the states that were stable in r²SCAN or might become so, and the hybrid hasn't tested any other charge. The valence-band top is the perfect cell's highest level, moved by r²SCAN's step from its k-point to the true top, and the gap of 3.4 eV is DD-RSH-CAM's by our DFT code. DD-RSH-CAM's share of exact exchange falls from 100% at short range to 17% at long range, which is the inverse of the crystal's electronic permittivity, and is half way between at 0.4 Å.", "As the Fermi level rises through the gap, the defect's charge goes from +1 to 0, then −1. (+1/0) lies 1.59 eV above the valence-band top and 1.84 eV below the conduction-band bottom. (0/−1) lies 1.77 eV above the valence-band top and 1.67 eV below the conduction-band bottom.", "Counting from the valence-band top, the study from r²SCAN+rVV10's energies, in HSE06's gap of 3.0 eV, has (+1/0) at 1.25 eV; (0/−1) at 1.59 eV. That puts (+1/0) 1.75 eV and (0/−1) 1.42 eV below HSE06's conduction-band bottom.", "At a charge of +1, it has 1 P at 2.35 Å, where Se had 1 P at 2.19 Å. At a charge of 0, with one unpaired electron and 63% of the atoms' spin on one P and one Br, it has 2 Mg at 2.64 Å and 1 P at 2.78 Å, where Se had 1 P at 2.19 Å and 2 Mg at 2.74 Å, and lies 0.4 Å off the site. At a charge of −1, it has 2 Mg at 2.55 Å and 1 P at 3.00 Å, where Se had 1 P at 2.19 Å and 2 Mg at 2.74 Å, and lies 0.7 Å off the site.", "The charge 0 is stable by only 0.09 eV, which is within this method's error, so it may not be stable at all."]}, "run_times": {"this_property": ["Our DFT code, r²SCAN DFPT permittivity and Born charges with their ground state (10 atoms, 81 k-points, further k-points of its own for the field's response): 40 s on 16 vCPUs (AMD EPYC).", "Our DFT code, RPA@r²SCAN dielectric matrix at one q-point with its ground state (10 atoms, 4 k-points, 996 empty bands, 150 eV screening cutoff): 14 s on 16 vCPUs (AMD EPYC).", "Our DFT code, DD-RSH-CAM single point (10 atoms, 50 k-points): 41 s on 16 vCPUs (AMD EPYC).", "Our DFT code, DD-RSH-CAM's screened stand-in single point with band energies (10 atoms, 50 k-points, bands at 4 k-points): 59 s on 16 vCPUs (AMD EPYC).", "Our DFT code, r²SCAN single point, 2 runs (10 atoms): 6 s (50 k-points) and 24 s (196 k-points) on 4 vCPUs (Intel Xeon).", "Our DFT code, r²SCAN single point with band energies, 4 runs (10 atoms): from 7 s (50 k-points, bands at 45 k-points) to 22 s (50 k-points, bands at 65 k-points) on 4 vCPUs, summing to 48 s.", "Our DFT code, HSE06 single point with band energies (10 atoms, 50 k-points, bands at 4 k-points): 74 s on 16 vCPUs (AMD EPYC).", "Our DFT code, r²SCAN DFPT Γ-point phonons, permittivity and Born charges with their ground state (10 atoms, 81 k-points, further k-points of its own for the field's response): 52 s on 16 vCPUs (AMD EPYC).", "pydefect, finite-size charge corrections, 9 runs: 2 s each on 4 vCPUs (Intel Xeon), summing to 18 s.", "Its runs, timed or not, include those on the perfect crystal, and the semilocal search for the defect's structures."]}}